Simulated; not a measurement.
{"formula": "Tl2Ba2CaCu2O8", "space_group": "I4/mmm", "property": "band gap", "method": {"name": "HSE06, without phonons or spin–orbit coupling", "program": "dft", "known_error": "In our tests HSE06 left no gap in two magnets that are measured to have one of about 1 eV or more."}, "notes": ["The calculation keeps the crystal's symmetry, so it could miss a gap that needs orbitals or charges to order, or atoms to pair.", "The remaining notes are on the crystal's structure and ground state.", "r²SCAN binds monovalent Cu in oxides too weakly against divalent Cu and the metal, by about 0.1 eV for each Cu atom in our test against measurement. So it makes Cu₂O unstable against CuO and Cu, though the real one is stable.", "Without a U, r²SCAN can turn an insulating oxide or halide with moments into a metal.", "r²SCAN can give a metal moments that are too large, or that the real one lacks, and can choose the wrong order."], "caution": "The crystal's structure or ground state is in some doubt; see the notes after the results.", "values": {"band_gap_eV": 0.0, "sizes_of_the_largest_moments_within_atomic_spheres_μB": {"Cu": 0.65}}, "structure": {"cell": {"a": 3.905, "c": 30.148}, "sites": [["Tl", "4e", 0, 0, 0.2872], ["Ba", "4e", 0, 0, 0.1151], ["Ca", "2a", 0, 0, 0], ["Cu", "4e", 0, 0, 0.4496], ["O", "4d", 0, 0.5, 0.25], ["O", "4e", 0, 0, 0.3564], ["O", "8g", 0, 0.5, 0.0513]], "relaxed_in": "r²SCAN", "starting_structure": "a calculated one from the Materials Project"}, "ground_state": {"method": "r²SCAN", "program": "dft", "energy_above_hull_meV_per_atom": 29, "band_gap_eV": 0.0, "band_gap_with_spin_orbit_eV": 0.0, "magnetic_order": "antiferromagnetic"}, "notes_on_the_results": {"notes": ["The bands touch, cross or nearly do, so any gap is under 0.05 eV.", "The band edges aren't followed once the gap has closed, so how far the bands overlap or have crossed is unknown.", "The remaining notes are on the crystal's structure and ground state.", "Another structure of this formula, one from the Materials Project in space group I4/mmm too but with its atoms arranged differently, lies 26 meV per atom below the crystal."]}, "run_times": {"this_property": ["HSE06 single point with band energies, 2 runs (30 atoms, 30 k-points, bands at 4 k-points, spin-polarised): 70 s each on 32 vCPUs (AMD EPYC).", "PBEsol+U single point, 2 runs (30 atoms, 9 k-points, spin-polarised): 10 to 14 s each on 4 vCPUs (AMD EPYC).", "PBEsol+U search for the lowest filling of the orbitals (30 atoms, 9 k-points, spin-polarised, light settings): 17 s on 4 vCPUs (AMD EPYC).", "Together these used 77 vCPU-minutes."]}}